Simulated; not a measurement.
{"formula": "Bi2Sn2O7", "space_group": "Fd-3m", "property": "lattice thermal conductivity", "of": {"temperature_K": 300}, "method": {"name": "harmonic phonons by finite displacements in r²SCAN", "program": "Our DFT code for the forces and phonopy 4.13 for the interpolation, with our own scripts for the force constants and sums", "known_error": "In our tests of r²SCAN, 11 of 136 crystals with a measured structure had an imaginary mode, and in 7 crystals whose lowest mode was at 20i to 73i cm⁻¹, VASP's lay within 9 cm⁻¹ of it."}, "notes": ["The vibrations are calculated without spin–orbit coupling, which can shift them with such heavy atoms.", "The remaining notes are on the crystal's structure and ground state.", "A real form can lie above another if it is made at high pressure or temperature. DFT can also misrank two forms, as r²SCAN puts rutile above anatase, and hcp Co above bcc.", "With spin–orbit coupling a gap in r²SCAN is usually too narrow, so it needn't be nearer the real one than the gap without."], "caution": "Some of these results are doubtful; see the notes after them.", "structure": {"origin_choice": 2, "cell": {"a": 10.625}, "sites": [["Bi", "16c", 0, 0, 0], ["Sn", "16d", 0.5, 0.5, 0.5], ["O", "8a", 0.125, 0.125, 0.125], ["O", "48f", 0.4191, 0.125, 0.125]], "relaxed_in": "r²SCAN", "starting_structure": "a calculated one from the Materials Project"}, "values": {"conductivity_W_per_m_K": null}, "ground_state": {"method": "r²SCAN", "program": "our DFT code", "energy_above_hull_meV_per_atom": 22, "magnetic_order": "none"}, "notes_on_the_results": {"notes": ["No conductivity was calculated, since the Boltzmann equation needs every phonon to be real.", "There are imaginary modes at 3 of the 3 wavevectors that were calculated. The lowest calculated mode is 77i cm⁻¹ at Γ. It has 92% of its kinetic energy on Bi. Bi moves furthest. So the crystal would distort at 0 K, unless zero-point motion prevents it. Heat can make such a structure stable, which harmonic phonons can't show.", "The remaining notes are on the crystal's structure and ground state.", "The crystal lies 22 meV per atom above another structure of this formula, one from OQMD in space group Cc.", "Without spin–orbit coupling, a wide gap in r²SCAN of an oxide of Bi is typically within about 10% of the measured edge of absorption."]}, "run_times": {"this_property": ["Our DFT code, r²SCAN single point (22 atoms, 4×4×4 k-mesh): 7 s on 4 vCPUs (AMD EPYC).", "Our DFT code, r²SCAN single point, 19 runs: from 11 s (22 atoms, 4×4×4 k-mesh) to 60 s (44 atoms, 32 k-points) on 16 vCPUs, summing to 9.3 min.", "Our DFT code, r²SCAN DFPT permittivity and Born charges with their ground state (22 atoms, 3×3×3 k-mesh, 4×4×4 k-mesh for the field's response in a reduced basis): 97 s on 16 vCPUs (AMD EPYC).", "phonopy, phonon spectrum and thermal properties from given force constants (22 atoms): 6 s on 4 vCPUs (AMD EPYC).", "phonopy, phonon density of states from given force constants (22 atoms): 3 s on 4 vCPUs (AMD EPYC).", "Together these used 2.9 vCPU-hours."]}}